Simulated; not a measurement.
{"formula": "Ag3Cu3P2S8", "space_group": "P1", "property": "Bader charges", "method": {"name": "r²SCAN, with Bader's analysis of the density", "program": "our DFT code", "known_error": "In our tests on over 100 crystals, our DFT code's and VASP's mean charges of an element differed by 0.01 e in the median, and by about 0.3 e at most, in perchlorates, where our DFT code's match a calculation with all the electrons."}, "notes": ["A Bader charge is not an oxidation state: in a salt it's usually smaller, and in an alloy it also counts how the atoms share the space.", "Our own script averages the atoms' charges, and gives any maximum of the density on a bond between two like atoms of a non-metal or metalloid to those atoms.", "The remaining notes are on the crystal's structure and ground state.", "r²SCAN puts Cu's and Ag's filled d levels too high, so such a compound's gap is typically 0.6 to 1.1 eV too narrow, and can close."], "values": {"mean_charges_e": {"Ag": 0.46, "Cu": 0.57, "P": 1.35, "S": -0.72}, "mean_basin_volumes_Å3": {"Ag": 20.7, "Cu": 13.8, "P": 11.2, "S": 22.7}}, "structure": {"cell": {"a": 6.262, "b": 6.366, "c": 7.704, "alpha": 89.58, "beta": 89.62, "gamma": 89.49}, "sites": [["Ag", "1a", 0, 0, 0], ["Ag", "1a", 0.0078, 0.4742, 0.7402], ["Ag", "1a", 0.4841, 0.2983, 0.4911], ["Cu", "1a", 0.0024, 0.4866, 0.2463], ["Cu", "1a", 0.4876, 0.8574, 0.7514], ["Cu", "1a", 0.494, 0.8417, 0.2469], ["P", "1a", 0.4943, 0.348, 0.002], ["P", "1a", 0.9807, 0.974, 0.4921], ["S", "1a", 0.3131, 0.9353, 0.4969], ["S", "1a", 0.3624, 0.5026, 0.2162], ["S", "1a", 0.4, 0.0325, 1.0014], ["S", "1a", 0.4005, 0.5018, 0.7771], ["S", "1a", 0.8208, 0.3629, 0.0144], ["S", "1a", 0.8521, 0.8472, 0.7161], ["S", "1a", 0.859, 0.8161, 0.2782], ["S", "1a", 0.8899, 0.2847, 0.4754]], "relaxed_in": "r²SCAN", "starting_structure": "a calculated one from the Materials Project"}, "ground_state": {"method": "r²SCAN", "program": "our DFT code", "energy_above_hull_meV_per_atom": 6, "magnetic_order": "none"}, "run_times": {"this_property": ["Our DFT code, r²SCAN single point with Bader charges (16 atoms, 120 k-points): 38 s on 16 vCPUs (AMD EPYC)."]}}